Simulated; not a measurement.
{"material": "LaB₆ on AlAs(110)", "family": "metallic compounds on III–V and II–VI semiconductors", "design": {"semiconductor": "AlAs", "face": "(110)", "contact": "LaB6"}, "name": "LaB₆ on AlAs(110)", "semiconductor": "AlAs", "semiconductor_face": "(110)", "contact": "LaB6", "contact_structure": "relaxed from COD 2104747", "contact_space_group": "Pm-3m", "spin": "none, so any magnetic order is left out", "terminating_element": null, "segregated_element": null, "method": "Periodic cells of alternating semiconductor and contact, each with two interfaces and its own orientation of the contact, which takes the strain. The learned potential PET-MAD chose each cell's endings and arrangement. Our DFT code then relaxed all but the semiconductor's middle in r²SCAN (PAW, 480 eV). A barrier joins r²SCAN's Fermi level to the bulk's HSE06 band edges through the electrostatic potential in that middle, with spin–orbit coupling in the valence edge. It and the interface energy are means of the cell's two interfaces. The interface energy is against the bulk semiconductor and the strained contact, whose strain energy is the learned potential's, at the chemical potentials given, and against the pure element for any added atoms. A relaxation has settled once its forces are under 0.12 eV/Å and the next step promises under 0.03 eV, or once they are under 0.35 eV/Å and two steps have gained under 0.03 eV.", "check_against_measurements": {"summary": "This method failed its comparison with measurements on such contacts. Against 47 published barriers of cleanly laid contacts on III–V crystals, nearly all pure metals and two on an antimony-covered face, it was 0.30 eV off (root mean square), and 0.19 eV too low on average. The difference between two contacts on one crystal was 0.22 eV off, which is worse than the 0.17 eV of predicting none, though the difference between two semiconductors under one metal did beat that. These compounds, the ordered alloys and interface energies are unchecked. So these values are this method's, and aren't known to be a real contact's.", "properties": {}}, "notes": ["with one cell, the barrier is that of the arrangement found, and another search could give a different one", "arsenic's chemical potential is against its layers as r²SCAN relaxed them, which lie much further apart than in grey arsenic", "every interface is clean and at 0 K; the search lets the outer 3 to 4 Å of each crystal mix, which for a reactive metal can take up most or all of the contact, as that may be only 11 Å thick", "the search is short and can miss the lowest arrangement, and the barriers have no image lowering or band bending", "the k-mesh is shifted to leave out the zone's centre, so states at a band's very edge aren't sampled; a negative barrier means that the Fermi level lies in the band, and its size is rough", "VASP supplied the band edges' small steps from the k-mesh to the true extrema, and the spin–orbit shift"], "caution": "Some of these results are doubtful; see the notes after them.", "electron_barrier_eV": 1.06, "hole_barrier_eV": 0.93, "hse06_band_gap_eV": 1.99, "interface_energy_J_per_m2": 1.43, "values_are": "means over the cells", "cells_without_a_result": 0, "barrier_standard_error_eV": 0.3, "barrier_standard_error_is": "from the difference between a cell's two interfaces", "chemical_potentials_against_the_elements_eV": {"Al": -0.63, "As": -0.63, "La": -2.2, "B": -0.37}, "cells": [{"contact_face": "(100)", "contact_strains_percent": [2.5, -3.3], "area_angstrom2": 68.4, "formula": "Al39As42B70La16", "electron_barrier_eV": 1.06, "hole_barrier_eV": 0.93, "interface_energy_J_per_m2": 1.43, "rough_electron_barriers_at_the_semiconductors_upper_and_lower_faces_from_the_field_in_its_middle_eV": [1.36, 0.76], "k_mesh": [6, 2, 1], "largest_force_eV_per_angstrom": 0.053, "relaxation_settled": true, "thickest_mixed_layer_angstrom": 0.0, "contact_atoms": 86, "contact_atoms_over_3.6_angstrom_from_the_semiconductors": 56, "structure_from_the_learned_potential": {"lattice_angstrom": [[0.0, 5.676, 0.0], [-12.041, 0.0, 0.0], [-5.069, 0.638, 41.483]], "species": ["B", "B", "B", "B", "B", "B", "B", "B", "B", "B", "B", "B", "B", "B", "B", "B", "B", "B", "B", "La", "La", "La", "La", "As", "As", "Al", "As", "As", "As", "Al", "Al", "Al", "Al", "Al", "Al", "As", "As", "As", "Al", "As", "Al", "As", "Al", "As", "Al", "As", "Al", "As", "Al", "As", "Al", "As", "Al", "As", "Al", "As", "Al", "As", "Al", "As", "Al", "As", "Al", "As", "Al", "As", "Al", "As", "Al", "As", "Al", "As", "Al", "As", "Al", "As", "Al", "As", "Al", "As", "As", "As", "As", "Al", "Al", "Al", "Al", "As", "As", "Al", "Al", "As", "Al", "As", "Al", "As", "Al", "As", "Al", "As", "As", "Al", "As", "As", "La", "La", "La", "La", "B", "B", "B", "B", "B", "B", "B", "B", "B", "B", "B", "B", "B", "B", "B", "B", "B", "B", "B", "B", "B", "B", "B", "La", "La", "La", "La", "B", "B", "B", "B", "B", "B", "B", "B", "B", "B", "B", "B", "B", "B", "B", "B", "B", "B", "B", "B", "B", "B", "B", "B", "La", "La", "La", "La", "B", "B", "B", "B"], "cartesian_positions_angstrom": [[-8.088, 3.821, -14.992], [-3.866, 3.821, -15.013], [-8.071, 5.566, -14.979], [-3.88, 5.567, -14.999], [-2.085, 3.847, -14.974], [-9.869, 3.846, -14.955], [-9.867, 5.579, -14.957], [-2.086, 5.576, -14.977], [-6.857, 2.719, -14.907], [-5.093, 2.717, -14.912], [-11.114, 2.749, -14.903], [-6.849, 0.99, -14.888], [-0.843, 2.749, -14.905], [-5.102, 0.993, -14.892], [-11.107, 1.038, -14.893], [-0.85, 1.036, -14.897], [-3.015, 4.708, -13.773], [-8.941, 4.707, -13.749], [-12.006, 1.93, -13.586], [-11.978, 4.758, -13.165], [-2.957, 1.822, -13.112], [-5.997, 4.628, -13.08], [-8.984, 1.815, -13.08], [-3.101, 4.427, -11.789], [-8.866, 4.414, -11.767], [0.002, 2.441, -11.265], [-6.023, 1.615, -10.445], [-10.198, 1.356, -9.974], [-1.832, 1.364, -9.957], [-4.008, 5.851, -10.018], [-8.013, 5.847, -9.991], [-0.002, 5.231, -9.993], [-6.014, 2.8, -8.149], [-10.033, 2.817, -8.009], [-2.006, 2.828, -8.0], [-4.019, 4.276, -8.101], [-8.017, 4.266, -8.088], [-12.036, 4.152, -7.864], [0.0, 0.0, -6.021], [-2.007, 1.419, -6.021], [-8.028, 0.0, -6.021], [-10.034, 1.419, -6.021], [-4.014, 0.0, -6.021], [-6.021, 1.419, -6.021], [-10.034, 2.838, -4.014], [0.0, 4.257, -4.014], [-6.021, 2.838, -4.014], [-8.028, 4.257, -4.014], [-2.007, 2.838, -4.014], [-4.014, 4.257, -4.014], [-8.028, 0.0, -2.007], [-10.034, 1.419, -2.007], [-4.014, 0.0, -2.007], [-6.021, 1.419, -2.007], [0.0, 0.0, -2.007], [-2.007, 1.419, -2.007], [-6.021, 2.838, 0.0], [-8.028, 4.257, 0.0], [-2.007, 2.838, 0.0], [-4.014, 4.257, 0.0], [-10.034, 2.838, 0.0], [-12.041, 4.257, 0.0], [-4.014, 0.0, 2.007], [-6.021, 1.419, 2.007], [0.0, 0.0, 2.007], [-2.007, 1.419, 2.007], [-8.028, 0.0, 2.007], [-10.034, 1.419, 2.007], [-2.007, 2.838, 4.014], [-4.014, 4.257, 4.014], [-10.034, 2.838, 4.014], [0.0, 4.257, 4.014], [-6.021, 2.838, 4.014], [-8.028, 4.257, 4.014], [0.0, 0.0, 6.021], [-2.007, 1.419, 6.021], [-8.028, 0.0, 6.021], [-10.034, 1.419, 6.021], [-4.014, 0.0, 6.021], [-6.021, 1.419, 6.021], [-12.028, 4.241, 7.998], [-4.029, 4.263, 8.024], [-8.029, 4.29, 8.094], [-2.031, 2.85, 8.012], [-6.027, 2.833, 8.034], [-10.01, 2.848, 8.039], [-12.036, 5.72, 9.947], [-2.018, 1.402, 9.974], [-6.009, 1.366, 10.008], [-3.982, 5.563, 10.12], [-8.055, 5.715, 10.149], [-10.045, 1.501, 10.11], [-5.937, 2.842, 11.941], [-0.047, 4.452, 12.027], [-1.918, 2.793, 12.013], [-3.936, 4.209, 12.172], [-10.088, 2.994, 12.109], [-7.999, 4.296, 12.259], [-0.572, 0.849, 13.365], [-6.127, 1.073, 13.741], [-10.293, 1.678, 14.229], [-8.282, 5.694, 14.391], [-1.993, 5.218, 15.006], [-4.881, 2.722, 14.99], [-4.922, 5.426, 16.217], [-2.025, 2.472, 16.295], [-7.989, 2.519, 16.244], [-11.145, 5.323, 16.349], [-8.081, 5.34, 16.774], [-5.031, 2.5, 16.981], [-1.987, 5.35, 17.017], [-7.162, 4.495, 18.068], [-7.177, 0.542, 18.07], [-8.942, 0.546, 18.068], [-8.943, 4.476, 18.074], [-10.175, 1.644, 18.099], [-10.176, 3.36, 18.105], [-11.924, 1.629, 18.15], [-11.938, 3.349, 18.158], [-5.936, 1.65, 18.174], [-4.149, 3.368, 18.21], [-5.919, 3.386, 18.178], [-2.899, 4.473, 18.232], [-2.9, 0.532, 18.243], [-4.147, 1.646, 18.234], [-1.11, 0.53, 18.25], [-1.124, 4.454, 18.252], [-8.042, 5.348, 19.328], [-5.066, 2.511, 19.442], [-2.025, 5.334, 19.475], [-11.021, 2.496, 19.392], [-8.149, 2.506, 20.216], [-5.022, 5.343, 20.287], [-1.886, 2.499, 20.293], [-11.007, 5.334, 20.192], [-8.034, 5.345, 21.044], [-5.038, 2.509, 21.128], [-2.022, 5.339, 21.137], [-11.041, 2.499, 21.098], [-8.919, 0.528, 22.312], [-5.916, 3.371, 22.362], [-2.901, 0.536, 22.369], [-11.921, 3.369, 22.357], [-8.919, 4.48, 22.314], [-5.917, 1.647, 22.363], [-2.902, 4.476, 22.372], [-11.921, 1.632, 22.356], [-7.159, 0.534, 22.314], [-4.151, 3.367, 22.372], [-1.132, 0.525, 22.368], [-10.165, 3.367, 22.346], [-7.159, 4.48, 22.316], [-4.15, 1.648, 22.373], [-1.133, 4.479, 22.372], [-10.165, 1.635, 22.346], [-8.031, 5.345, 23.556], [-5.039, 2.509, 23.628], [-2.025, 5.345, 23.608], [-11.037, 2.495, 23.612], [-8.132, 2.503, 24.399], [-5.015, 5.349, 24.396], [-1.89, 2.504, 24.445], [-11.032, 5.332, 24.508], [-8.017, 5.346, 25.242], [-5.028, 2.519, 25.334], [-2.035, 5.347, 25.276], [-11.047, 2.493, 25.326]]}, "structure_relaxed_in_r2scan": {"lattice_angstrom": [[0.0, 5.676, 0.0], [-12.041, 0.0, 0.0], [-5.031, 0.637, 41.468]], "species": ["B", "B", "B", "B", "B", "B", "B", "B", "B", "B", "B", "B", "B", "B", "B", "B", "B", "B", "B", "La", "La", "La", "La", "As", "As", "Al", "As", "As", "As", "Al", "Al", "Al", "Al", "Al", "Al", "As", "As", "As", "Al", "As", "Al", "As", "Al", "As", "Al", "As", "Al", "As", "Al", "As", "Al", "As", "Al", "As", "Al", "As", "Al", "As", "Al", "As", "Al", "As", "Al", "As", "Al", "As", "Al", "As", "Al", "As", "Al", "As", "Al", "As", "Al", "As", "Al", "As", "Al", "As", "As", "As", "As", "Al", "Al", "Al", "Al", "As", "As", "Al", "Al", "As", "Al", "As", "Al", "As", "Al", "As", "Al", "As", "As", "Al", "As", "As", "La", "La", "La", "La", "B", "B", "B", "B", "B", "B", "B", "B", "B", "B", "B", "B", "B", "B", "B", "B", "B", "B", "B", "B", "B", "B", "B", "La", "La", "La", "La", "B", "B", "B", "B", "B", "B", "B", "B", "B", "B", "B", "B", "B", "B", "B", "B", "B", "B", "B", "B", "B", "B", "B", "B", "La", "La", "La", "La", "B", "B", "B", "B"], "cartesian_positions_angstrom": [[-8.11, 3.816, -15.036], [-3.897, 3.817, -15.063], [-8.104, 5.556, -15.018], [-3.903, 5.558, -15.044], [-2.12, 3.82, -15.006], [-9.89, 3.818, -14.981], [-9.898, 5.573, -14.993], [-2.115, 5.574, -15.024], [-6.883, 2.715, -14.985], [-5.123, 2.713, -14.991], [-11.143, 2.738, -14.947], [-6.879, 0.981, -14.972], [-0.87, 2.739, -14.947], [-5.128, 0.984, -14.981], [-11.135, 1.01, -14.961], [-0.878, 1.012, -14.974], [-3.04, 4.697, -13.804], [-8.974, 4.696, -13.774], [-12.035, 1.893, -13.621], [-12.024, 4.759, -13.206], [-2.967, 1.794, -13.094], [-6.012, 4.642, -13.123], [-9.042, 1.794, -13.07], [-3.112, 4.429, -11.814], [-8.889, 4.42, -11.789], [0.005, 2.399, -11.328], [-6.012, 1.556, -10.396], [-10.208, 1.357, -9.968], [-1.823, 1.362, -9.965], [-3.989, 5.826, -10.003], [-8.033, 5.83, -9.99], [0.001, 5.211, -10.021], [-6.016, 2.789, -8.146], [-10.036, 2.827, -8.008], [-2.0, 2.829, -8.006], [-4.022, 4.27, -8.079], [-8.012, 4.267, -8.074], [-12.038, 4.164, -7.87], [0.0, 0.0, -6.021], [-2.007, 1.419, -6.021], [-8.028, 0.0, -6.021], [-10.034, 1.419, -6.021], [-4.014, 0.0, -6.021], [-6.021, 1.419, -6.021], [-10.034, 2.838, -4.014], [0.0, 4.257, -4.014], [-6.021, 2.838, -4.014], [-8.028, 4.257, -4.014], [-2.007, 2.838, -4.014], [-4.014, 4.257, -4.014], [-8.028, 0.0, -2.007], [-10.034, 1.419, -2.007], [-4.014, 0.0, -2.007], [-6.021, 1.419, -2.007], [0.0, 0.0, -2.007], [-2.007, 1.419, -2.007], [-6.021, 2.838, 0.0], [-8.028, 4.257, 0.0], [-2.007, 2.838, 0.0], [-4.014, 4.257, 0.0], [-10.034, 2.838, 0.0], [-12.041, 4.257, 0.0], [-4.014, 0.0, 2.007], [-6.021, 1.419, 2.007], [0.0, 0.0, 2.007], [-2.007, 1.419, 2.007], [-8.028, 0.0, 2.007], [-10.034, 1.419, 2.007], [-2.007, 2.838, 4.014], [-4.014, 4.257, 4.014], [-10.034, 2.838, 4.014], [0.0, 4.257, 4.014], [-6.021, 2.838, 4.014], [-8.028, 4.257, 4.014], [0.0, 0.0, 6.021], [-2.007, 1.419, 6.021], [-8.028, 0.0, 6.021], [-10.034, 1.419, 6.021], [-4.014, 0.0, 6.021], [-6.021, 1.419, 6.021], [-12.04, 4.238, 7.992], [-4.036, 4.262, 8.017], [-8.035, 4.286, 8.087], [-2.039, 2.847, 8.016], [-6.032, 2.833, 8.031], [-10.019, 2.849, 8.036], [-12.058, 5.716, 9.939], [-2.039, 1.403, 9.979], [-6.026, 1.374, 10.004], [-4.003, 5.567, 10.114], [-8.067, 5.714, 10.138], [-10.06, 1.492, 10.093], [-5.971, 2.856, 11.941], [-0.058, 4.442, 12.006], [-1.936, 2.804, 12.029], [-3.971, 4.229, 12.171], [-10.113, 2.97, 12.1], [-8.037, 4.284, 12.249], [-0.576, 0.831, 13.339], [-6.13, 1.051, 13.715], [-10.324, 1.672, 14.223], [-8.292, 5.688, 14.354], [-1.964, 5.206, 15.003], [-4.88, 2.699, 14.967], [-4.92, 5.403, 16.212], [-2.032, 2.454, 16.271], [-7.951, 2.525, 16.256], [-11.108, 5.323, 16.367], [-8.072, 5.346, 16.789], [-5.011, 2.492, 16.964], [-1.962, 5.341, 17.006], [-7.145, 4.478, 18.088], [-7.156, 0.548, 18.103], [-8.924, 0.547, 18.106], [-8.928, 4.474, 18.117], [-10.162, 1.637, 18.155], [-10.161, 3.365, 18.16], [-11.912, 1.622, 18.199], [-11.918, 3.344, 18.2], [-5.911, 1.638, 18.174], [-4.119, 3.359, 18.19], [-5.902, 3.388, 18.184], [-2.877, 4.454, 18.213], [-2.888, 0.526, 18.235], [-4.12, 1.631, 18.225], [-1.098, 0.52, 18.259], [-1.105, 4.445, 18.263], [-8.004, 5.346, 19.356], [-5.045, 2.507, 19.44], [-2.031, 5.327, 19.469], [-11.007, 2.492, 19.422], [-8.059, 2.505, 20.159], [-5.047, 5.344, 20.236], [-1.958, 2.493, 20.251], [-11.01, 5.332, 20.177], [-8.02, 5.339, 21.03], [-5.017, 2.505, 21.093], [-2.016, 5.334, 21.113], [-11.036, 2.496, 21.085], [-8.908, 0.529, 22.295], [-5.902, 3.374, 22.327], [-2.896, 0.532, 22.344], [-11.92, 3.365, 22.337], [-8.907, 4.466, 22.299], [-5.903, 1.634, 22.334], [-2.896, 4.467, 22.348], [-11.92, 1.626, 22.336], [-7.14, 0.535, 22.297], [-4.134, 3.371, 22.341], [-1.125, 0.527, 22.346], [-10.152, 3.366, 22.328], [-7.141, 4.468, 22.29], [-4.134, 1.635, 22.338], [-1.126, 4.466, 22.348], [-10.153, 1.626, 22.325], [-8.014, 5.337, 23.534], [-5.026, 2.512, 23.593], [-2.023, 5.337, 23.584], [-11.031, 2.492, 23.582], [-8.042, 2.497, 24.408], [-5.021, 5.346, 24.417], [-1.994, 2.498, 24.456], [-11.033, 5.33, 24.461], [-7.988, 5.33, 25.195], [-5.013, 2.513, 25.252], [-2.043, 5.331, 25.233], [-11.039, 2.482, 25.252]]}}], "notes_on_the_results": {"notes": ["in cell 1 the two interfaces together are rich in the semiconductor's anions, as the search could choose among a face's endings and add atoms; a real contact with fewer to draw on could have another barrier", "the chemical potentials given are in the middle of the range that the two crystals allow; the search could add or remove atoms at those, as if from a reservoir, and the interface energy includes what that gained; had the two crystals been their only source, with pure elements left over, the same cells would give about 2.8 J/m², or less if those elements reacted in turn"]}, "run_times": ["structure search with the learned potential PET-MAD, 3 runs (112 to 181 atoms): 553 to 1,347 s each on 16 vCPUs (AMD EPYC).", "r²SCAN relaxation in our DFT code (167 atoms): 164 s on 16 vCPUs (AMD EPYC).", "r²SCAN single point in our DFT code (167 atoms): 953 s on 16 vCPUs (Intel Xeon)."]}